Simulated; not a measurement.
{"formula": "Sc2MgH2", "space_group": "I4/mmm", "property": "orbital make-up of the electronic states", "method": {"name": "r²SCAN, with Löwdin's projections of the states", "program": "our DFT code", "known_error": "In our tests on 61 crystals, our DFT code and VASP agreed within 0.05 eV on a centre and 1 point on a share nine times in ten, but another choice of orbitals often changes a share by 10 to 60% of itself, and typically moves a centre by 0.1 eV, or by 0.3 for an early metal's d and 0.7 for a metal's p."}, "notes": ["Our DFT code projects the states on free atoms' orbitals, made orthogonal by Löwdin's method, and our own script averages over energy, so counts and shares are approximate.", "A shell's centre is the mean energy of the middle 80% of its filled states, over all its element's atoms, and its marks are the means around their 10% and 90% points. Its count includes its share of the bonds, so a formally empty shell has one too.", "Energies are from the Fermi level, and states are counted down to −12 eV, or −17 for Sc 3d. A shell may have gaps between its marks, so its centre is a mean and needn't be a level. Weight in a distant band can pull a mark far out, and the centre too.", "Densities of states are of both spins, and are converged to about 5%, except beside narrow peaks and in dips. Those at the Fermi level are averaged over about 0.1 eV, so beside a steep edge they take in its tail.", "The rest of the states lies in shells that aren't named, such as most elements' outer s, or in no orbital, as between the atoms. Most metals' empty p shells aren't projected on, so their neighbours' counts and shares take in part of that weight.", "The d shell of Sc is wide enough to take in part of the neighbours' states, so its weight in the filled states and at the Fermi level can be too high."], "values": {"filled_shells": {"Sc 3d": {"electrons_per_atom": 2.1, "centre_eV": -1.92, "lower_mark_eV": -5.6, "upper_mark_eV": -0.3}, "H 1s": {"electrons_per_atom": 1.3, "centre_eV": -5.9, "lower_mark_eV": -7.5, "upper_mark_eV": -4.3}}, "states_at_the_fermi_level_per_eV_per_atom": 0.33, "mean_states_per_eV_per_atom_in_ranges_from_the_fermi_level": {"−1.5 to 0 eV": 0.48, "−0.3 to 0 eV": 0.35, "0 to 0.3 eV": 0.33, "0 to 1.5 eV": 0.81}, "shares_at_the_fermi_level_percent": {"Sc 3d": 78, "H 1s": 1, "the rest": 21}, "states_at_the_fermi_level_per_eV_per_atom_of_its_element": {"Sc 3d": 0.65, "H 1s": 0.009}}, "structure": {"cell": {"a": 3.559, "c": 11.531}, "sites": [["Sc", "4e", 0, 0, 0.3377], ["Mg", "2a", 0, 0, 0], ["H", "4d", 0, 0.5, 0.25]], "relaxed_in": "r²SCAN", "starting_structure": "a calculated one from the Alexandria database"}, "ground_state": {"method": "r²SCAN", "program": "our DFT code", "energy_above_hull_meV_per_atom": 0, "magnetic_order": "none"}, "notes_on_the_results": {"notes": ["Within 1.5 eV of the Fermi level the density of states, per eV and atom and averaged over about 0.1 eV, is highest (1.84) at +1.10 eV. It stays above half of that from +0.88 to +1.38 eV. Within 1.5 eV of the Fermi level it is lowest (0.33) at +0.05 eV."]}, "run_times": {"this_property": ["Our DFT code, r²SCAN single point with density of states (5 atoms, 10×10×10 k-mesh, 19×19×19 k-mesh for the density of states): 25 s on 4 vCPUs (Intel Xeon)."]}}